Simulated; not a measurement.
{"formula": "C11H10Cl4N2Pd", "space_group": "P-1", "property": "band gap", "method": {"name": "HSE06, without phonons or spin–orbit coupling, but for the values that name the coupling", "program": "dft", "known_error": ""}, "notes": ["If this gap lies between the filled and the empty d levels of Pd, excitations within that shell can absorb light far below it.", "Coordinates of k are in the reciprocal axes of the conventional cell."], "structure": {"cell": {"a": 8.671, "b": 9.041, "c": 9.848, "alpha": 72.27, "beta": 65.35, "gamma": 81.01}, "sites": [["N", "2i", 0.0188, 0.1419, 0.2176], ["N", "2i", 0.2107, 0.9796, 0.3609], ["H", "2i", 0.0296, 0.6683, 0.3768], ["H", "2i", 0.0528, 0.6422, 0.8903], ["H", "2i", 0.128, 0.2036, 0.7286], ["H", "2i", 0.2282, 0.5325, 0.4992], ["H", "2i", 0.2643, 0.7436, 0.9458], ["H", "2i", 0.3036, 0.032, 0.8619], ["H", "2i", 0.3952, 0.9802, 0.4404], ["H", "2i", 0.3999, 0.43, 0.9759], ["H", "2i", 0.4171, 0.6921, 0.5318], ["H", "2i", 0.4265, 0.5606, 0.2109], ["Pd", "2i", 0.1797, 0.212, 0.2845], ["C", "2i", 0.0008, 0.9856, 0.2626], ["C", "2i", 0.0738, 0.7652, 0.8566], ["C", "2i", 0.1144, 0.0791, 0.7658], ["C", "2i", 0.1089, 0.8953, 0.3409], ["C", "2i", 0.1116, 0.7342, 0.3926], ["C", "2i", 0.1914, 0.8236, 0.8867], ["C", "2i", 0.2124, 0.9827, 0.8402], ["C", "2i", 0.2231, 0.6583, 0.4613], ["C", "2i", 0.3178, 0.9063, 0.428], ["C", "2i", 0.3282, 0.7457, 0.4787], ["C", "2i", 0.4587, 0.3817, 0.8766], ["Cl", "2i", 0.1278, 0.4745, 0.1937], ["Cl", "2i", 0.3072, 0.4039, 0.7933], ["Cl", "2i", 0.3625, 0.2702, 0.3747], ["Cl", "2i", 0.4892, 0.8174, 0.0547]], "relaxed_in": "r²SCAN+rVV10", "starting_structure": "a measured one from the Crystallography Open Database"}, "values": {"band_gap_eV": 3.58, "gap_type": "indirect", "valence_top_at": "zone-boundary point k = (0, 0.5, 0.5)", "conduction_bottom_at": "zone-boundary point k = (0, 0.5, 0)", "least_direct_gap_eV": 3.65, "least_direct_gap_at": "zone-boundary point k = (0, 0.5, 0.5)", "band_gap_with_spin_orbit_eV": 3.52}, "ground_state": {"method": "r²SCAN+rVV10", "program": "dft", "energy_above_hull_meV_per_atom": 242, "band_gap_eV": 2.55, "magnetic_order": "none"}, "notes_on_the_results": {"notes": ["The gap with spin–orbit coupling is HSE06's, less the 0.06 eV that the coupling takes from the gap in r²SCAN on this structure.", "The remaining notes are on the crystal's structure and ground state.", "Its volume ends 7% smaller than in the measured structure from which it began. The calculation leaves out thermal and zero-point expansion."]}, "run_times": {"this_property": ["HSE06 single point with band energies (56 atoms, 18 k-points, bands at 7 k-points): 55 s on 32 vCPUs (Intel Xeon).", "r²SCAN single point, 2 runs (56 atoms): 7 s (18 k-points) and 45 s (64 k-points) on 16 vCPUs.", "r²SCAN single point with band energies, 3 runs (56 atoms, 18 k-points): from 7 s (bands at 15 k-points) to 18 s (bands at 68 k-points) on 16 vCPUs (AMD EPYC), summing to 37 s.", "r²SCAN+SOC single point with band energies (56 atoms, 18 k-points, with a search for the band edges over many further k-points): 50 s on 16 vCPUs (Intel Xeon).", "Together these used 66 vCPU-minutes.", "Of these, the runs added for a study of the band edges with spin–orbit coupling (methods run: r²SCAN, r²SCAN+SOC) used 37 vCPU-minutes.", "A calculation may also rest on runs that weren't added for it."]}}